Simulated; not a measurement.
{"formula": "TlInSiS4", "space_group": "Pnma", "property": "band gap", "method": {"name": "HSE06, without phonons or spin–orbit coupling, but for the values that name the coupling", "program": "dft", "known_error": "In our tests on 56 compounds of Tl, Pb or Bi, HSE06 without spin–orbit coupling missed the measured gap by 0.5 eV on average, and was usually too wide."}, "notes": ["HSE06's band edges were sought on its k-mesh, at points where the ground state's bands lie at or near their edges, and where its own levels pointed to a narrower gap. So a place that symmetry doesn't fix is usually taken from those bands, and is only rough.", "The change that spin–orbit coupling makes to the gap is from HSE06 made self-consistent with it.", "HSE06's band edges weren't searched for again with the coupling, so its gap with that may really be narrower.", "In our tests on 16 gaps under 4 eV, HSE06 with the coupling was 0.2 eV narrower than measured on average, and it can be 1 eV narrower in an ionic crystal.", "Coordinates of k are in the reciprocal axes of the conventional cell."], "caution": "The crystal's structure or ground state is in some doubt; see the notes after the results.", "values": {"band_gap_eV": 3.49, "gap_type": "indirect, but nearly direct", "valence_top_at": "near k = (0, 0.25, 0)", "conduction_bottom_at": "Γ", "least_direct_gap_eV": 3.52, "least_direct_gap_at": "Γ", "band_gap_with_spin_orbit_eV": 3.29, "least_direct_gap_with_spin_orbit_eV": 3.32}, "structure": {"cell": {"a": 16.643, "b": 7.493, "c": 11.863}, "sites": [["Tl", "4c", 0.0629, 0.25, 0.1367], ["Tl", "4c", 0.1688, 0.25, 0.4666], ["In", "8d", 0.1522, 0.4924, 0.7781], ["Si", "4c", 0.3319, 0.25, 0.7088], ["Si", "4c", 0.4834, 0.25, 0.8178], ["S", "4c", 0.1578, 0.25, 0.9124], ["S", "4c", 0.3561, 0.25, 0.3994], ["S", "4c", 0.3633, 0.25, 0.8858], ["S", "4c", 0.452, 0.25, 0.6407], ["S", "8d", 0.0427, 0.0121, 0.635], ["S", "8d", 0.2262, -0.0141, 0.1533]], "relaxed_in": "r²SCAN+rVV10", "starting_structure": "a measured one from the Crystallography Open Database"}, "ground_state": {"method": "r²SCAN+rVV10", "program": "dft", "energy_above_hull_meV_per_atom": 22, "band_gap_eV": 2.9, "band_gap_with_spin_orbit_eV": 2.7, "magnetic_order": "none"}, "notes_on_the_results": {"notes": ["At their nearest, the two edges' k-points lie 0.21 Å⁻¹ apart.", "The remaining notes are on the crystal's structure and ground state.", "The ground state's band edges weren't searched for again with spin–orbit coupling, so its gap with that may be too wide."]}, "run_times": {"this_property": ["HSE06 single point with band energies, 2 runs (56 atoms, 4 k-points): 39 s (bands at 1 k-point) and 56 s (bands at 7 k-points) on 32 vCPUs (AMD EPYC).", "HSE06+SOC single point with band energies (56 atoms, 4 k-points, bands at 1 k-point): 3.9 min on 32 vCPUs (AMD EPYC).", "Together these used 2.9 vCPU-hours."]}}